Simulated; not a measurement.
{"reaction": "TiCl3(NHtBu) → TiCl3 + NHtBu", "what": "Loss of NHtBu from (tert-butylamido)trichlorotitanium as a radical, in the gas", "ligands": {"NHtBu": "tert-butylamido"}, "about": "Each species is calculated as one uncharged molecule in vacuum, in its lowest form found, whatever its form in a real solid, liquid or vapour. Molecules are chosen to fill series, and some have never been made.", "series": ["Loss of NHtBu from MCl3(NHtBu) as a radical, in the gas", "Loss of X from TiCl3X as a radical, in the gas", "Loss of NHtBu from Ti(NHtBu)Z3 as a radical, in the gas"], "method": {"program": "The DFT code, in Gaussian basis sets, with all electrons and scalar relativity (X2C).", "structures": "Shapes, conformers and spins were searched with the learned potential OrbMol-v2. The lowest few of each spin were then relaxed in PBE0-D3(BJ), which also gave the harmonic vibrations. That used x2c-TZVPPall on C and H, and the energies' basis on other atoms.", "energies": "Single points on those structures, each with a search for lower electronic states, in x2c-TZVPPall (quadruple zeta from K on) with added diffuse functions, and with no counterpoise correction. Open shells are unrestricted, and so is a singlet where that lowers it. Each species has the spin that is lowest in ωB97M-V, which is the main method. ωB97M(2) is a double hybrid. Its second-order term can fail badly for a partly filled d shell, above all in the first row.", "CCSD(T)": "On restricted Hartree–Fock orbitals, in x2c-TZVPPall, plus MP2's change on going to x2c-QZVPPall with added diffuse functions. Hf to Hg instead have cc-pwCVTZ-PP and cc-pwCVQZ-PP, with core potentials. The valence is correlated, with any shells just under it, and the rest is frozen. It isn't extrapolated to a complete basis.", "thermal_terms": "An ideal gas at 1 bar, of rigid rotors with PBE0-D3(BJ)'s unscaled harmonic vibrations. The entropy of modes under about 100 cm⁻¹ is damped by Grimme's formula. Only one conformer counts, so entropies and free energies of floppy molecules are rough. All the methods share these terms, and the spin–orbit shift.", "charges_and_bond_orders": "Intrinsic charges and spin populations come from the DFT code's own form of intrinsic atomic orbitals, and bond orders are Wiberg–Mayer indices in similar orbitals.", "spin_orbit_coupling": "Only degenerate radicals' first-order lowering is counted, from their PBE0 orbitals, or for a free atom from the DFT code's built-in PBE atom."}, "check_against_measurements": "This reaction counts as unchecked, as the check had too few cases like it. On 30 measured transition metals' bond enthalpies (nearly all to F, Cl or methyl, and none of them to Zr or Hf), ωB97M-V is off by a mean of 18 kJ/mol (4.8%), and passes the marks that were set beforehand.", "check_of_the_search": "Of 139 random reactions that were searched again, with 2.5 times the effort and other random starts, 0 of 263 species and 2 of 32 saddles came out over 4 kJ/mol lower. The largest fall in a barrier was 41 kJ/mol (13%). The reaction enthalpies moved by a mean of 0.1 kJ/mol (0.04%). That leaves out 1 whose repeat hadn't ended.", "doubts": ["Some of these results are doubtful; see the notes after them."], "products_less_reactants": {"enthalpy_at_298_K_kJ_per_mol": {"ωB97M-V": 304.8, "PBE0-D3(BJ)": 313.4, "r²SCAN-D4": 331.8, "ωB97M(2)": 336.4, "CCSD(T)": 340.9}, "agreement": "The 5 values agree on its sign. They span 36 kJ/mol, or 12% of ωB97M-V's.", "its_parts_kJ_per_mol": {"ωB97M-V electronic energy": 315.1, "spin–orbit shift": 0.0, "PBE0-D3(BJ) zero-point energy": -11.3, "heating to 298 K": 1.0}, "PBE0-D3(BJ)_entropy_at_298_K_J_per_mol_K": 184, "ωB97M-V_Gibbs_energy_at_1_bar_kJ_per_mol": {"298 K": 250, "500 K": 211, "700 K": 173}, "D3(BJ)_dispersion's_part_of_PBE0's_value_kJ_per_mol": 21.3}, "the_broken_bond_in_PBE0-D3(BJ)": {"ligand": "NHtBu", "distances_Å": {"Ti–N": 1.828}, "bond_order": 1.23, "relaxed_force_constant_N_per_m": 382, "ligand's_intrinsic_charge_e": -0.12, "ligand's_Bader_charge_e": -0.34, "electronic_energy_to_part_the_unrelaxed_fragments_kJ_per_mol": 351, "their_relaxation_afterwards_kJ_per_mol": {"the rest": -23, "the ligand": -4}}, "ceilings_on_the_rate": {"method": "A rough ceiling, as no path was searched: the equilibrium constant, times the rate at which the two products would rejoin if every collision of hard spheres 5 Å across did so, and at most kT/h. A barrier to rejoining, a change of spin or the need to line up makes the real rate lower, perhaps by powers of ten. It's the forward rate alone, in the high-pressure limit, so a small molecule at a reactor's pressure can be far slower, and a surface far faster. The rates aren't checked against measurements, and an error of 10 kJ/mol changes one 8-fold at 300 °C. The methods share their entropies, whose error can be tenfold too, and isn't in the spread.", "200 °C": {"log10_of_the_rate_per_s": {"ωB97M-V": -14.1, "PBE0-D3(BJ)": -15.1, "r²SCAN-D4": -17.1, "ωB97M(2)": -17.6, "CCSD(T)": -18.1}, "spread_across_methods_in_powers_of_ten": 4.0, "in_ωB97M-V": {"set_by": "the products' parting", "ΔH_kJ_per_mol": 303, "log10_of_the_prefactor_of_exp(−ΔH/RT)_per_s": 19.3}}, "300 °C": {"log10_of_the_rate_per_s": {"ωB97M-V": -8.3, "PBE0-D3(BJ)": -9.0, "r²SCAN-D4": -10.7, "ωB97M(2)": -11.1, "CCSD(T)": -11.5}, "spread_across_methods_in_powers_of_ten": 3.3, "in_ωB97M-V": {"set_by": "the products' parting", "ΔH_kJ_per_mol": 302, "log10_of_the_prefactor_of_exp(−ΔH/RT)_per_s": 19.3}}, "400 °C": {"log10_of_the_rate_per_s": {"ωB97M-V": -4.1, "PBE0-D3(BJ)": -4.8, "r²SCAN-D4": -6.2, "ωB97M(2)": -6.6, "CCSD(T)": -6.9}, "spread_across_methods_in_powers_of_ten": 2.8, "in_ωB97M-V": {"set_by": "the products' parting", "ΔH_kJ_per_mol": 301, "log10_of_the_prefactor_of_exp(−ΔH/RT)_per_s": 19.2}}}, "species": [{"species": "TiCl3(NHtBu)", "name": "(tert-butylamido)trichlorotitanium", "formula": "C4H10Cl3NTi", "spin": "singlet", "starts_relaxed": {"by the learned potential": 24, "by DFT, until clearly higher": 1}, "in_PBE0-D3(BJ)": {"bonds_to_the_centre": [{"ligand": "Cl", "count": 1, "distances_Å": {"Ti–Cl": 2.188}, "bond_order": 1.02, "relaxed_force_constant_N_per_m": 245, "ligand's_intrinsic_charge_e": -0.36}, {"ligand": "Cl", "count": 2, "distances_Å": {"Ti–Cl": 2.2}, "bond_order": 0.95, "relaxed_force_constant_N_per_m": 234, "ligand's_intrinsic_charge_e": -0.38}, {"ligand": "NHtBu", "count": 1, "distances_Å": {"Ti–N": 1.828}, "bond_order": 1.23, "relaxed_force_constant_N_per_m": 382, "ligand's_intrinsic_charge_e": -0.12}], "angles_degrees": {"Cl–Ti–Cl": [110, 112], "Cl–Ti–N": [106, 108, 110]}, "centre's_charge_e": {"intrinsic": 1.24, "Bader": 2.08}, "dipole_moment_D": 4.0, "highest_filled_level_eV": -7.84, "orbital_gap_eV": 4.94, "zero_point_energy_kJ_per_mol": 373.1, "entropy_at_298_K_J_per_mol_K": 481, "strongest_harmonic_infrared_bands_[cm⁻¹,km/mol]": [[406, 44], [474, 81], [501, 128], [543, 101], [1238, 144]], "atoms_Å": "Ti 0.000 0.000 0.000; Cl -0.416 1.014 -1.893; Cl -1.678 -1.275 0.629; Cl 1.840 -1.200 -0.101; C 1.451 2.445 2.986; C 0.385 1.396 2.692; C 0.838 0.035 3.200; C -0.942 1.784 3.339; N 0.190 1.329 1.240; H 1.622 2.520 4.061; H 1.141 3.430 2.626; H 2.393 2.182 2.503; H 0.966 0.069 4.282; H 1.788 -0.254 2.750; H 0.097 -0.736 2.977; H -0.830 1.850 4.423; H -1.707 1.041 3.112; H -1.285 2.754 2.973; H 0.034 2.252 0.841"}}, {"species": "TiCl3", "name": "titanium trichloride", "formula": "Cl3Ti", "spin": "doublet", "⟨S²⟩_in_ωB97M-V": 0.753, "starts_relaxed": {"by the learned potential": 16, "by DFT, until clearly higher": 5}, "in_PBE0-D3(BJ)": {"bonds_to_the_centre": [{"ligand": "Cl", "count": 3, "distances_Å": {"Ti–Cl": 2.19}, "bond_order": 0.99, "relaxed_force_constant_N_per_m": 248, "ligand's_intrinsic_charge_e": -0.4}], "angles_degrees": {"Cl–Ti–Cl": [120]}, "centre's_charge_e": {"intrinsic": 1.18, "Bader": 1.81}, "centre's_intrinsic_spin_population": 1.08, "dipole_moment_D": 0.0, "highest_filled_level_eV": -7.67, "orbital_gap_eV": 4.49, "zero_point_energy_kJ_per_mol": 9.9, "entropy_at_298_K_J_per_mol_K": 333, "strongest_harmonic_infrared_bands_[cm⁻¹,km/mol]": [[503, 340]], "atoms_Å": "Ti 0.000 0.000 0.000; Cl 0.498 -2.129 0.122; Cl -1.982 0.623 -0.694; Cl 1.484 1.506 0.572"}}, {"species": "NHtBu", "name": "tert-butylaminyl radical", "formula": "C4H10N", "smiles": "CC(C)(C)[NH]", "spin": "doublet", "⟨S²⟩_in_ωB97M-V": 0.754}], "notes_on_the_results": {"doubts": ["ωB97M-V's reaction energy is 36 kJ/mol below CCSD(T)'s 351 (both electronic), so the main value is unsure."]}, "run_times": ["search over shapes, conformers and spins, with the learned potential OrbMol-v2, 3 runs (4 to 19 atoms): 17 to 112 s each on 4 vCPUs (AMD EPYC).", "PBE0-D3(BJ) relaxations and vibrations, in the DFT code (19 atoms): 278 s on 8 vCPUs (AMD EPYC).", "single points in four functionals, with PBE0's charges and bond orders, in the DFT code (19 atoms): 241 s on 8 vCPUs (AMD EPYC).", "PBE0-D3(BJ) relaxations and vibrations, in the DFT code, 2 runs (4 to 15 atoms): 48 to 280 s each on 4 vCPUs (AMD EPYC).", "single points in four functionals, with PBE0's charges and bond orders, in the DFT code, 2 runs (4 to 15 atoms): 59 to 65 s each on 4 vCPUs (AMD EPYC).", "CCSD(T) in a triple-zeta basis, and MP2 in a quadruple-zeta one, in the DFT code (19 atoms): 435 s on 32 vCPUs (AMD EPYC).", "CCSD(T) in a triple-zeta basis, and MP2 in a quadruple-zeta one, in the DFT code (4 atoms): 104 s on 8 vCPUs (AMD EPYC).", "CCSD(T) in a triple-zeta basis, and MP2 in a quadruple-zeta one, in the DFT code (15 atoms): 133 s on 16 vCPUs (AMD EPYC).", "PBE0-D3(BJ) single points of the two unrelaxed fragments, in the DFT code (4 atoms): 10 s on 8 vCPUs (AMD EPYC)."]}